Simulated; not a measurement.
{"formula": "C6H10N2O4", "space_group": "Ibam", "property": "relaxed structure and formation energy", "method": {"name": "r²SCAN+rVV10", "program": "dft", "known_error": "On molecular and organic crystals with hydrogen in our tests, none with a Hubbard U, it put 14 formation energies 0.1 eV per atom below their measured enthalpies, and made volumes 5% too small, on average. Its competing phases and elements may have used any of our builds. Put on one zero, their energies agreed within 0.13 meV per atom in nine of ten, but about one magnetic run in fifty ended in another state."}, "notes": ["The hull is built from a list of measured and predicted phases of these elements, in the same method. Most of those were relaxed by a learned potential and then loosely by DFT, which in a few left the potential's cell as it was.", "The formation energy leaves out zero-point energy, which matters with so much hydrogen, and in our tests those of compounds rich in N–H bonds lay 0.06 to 0.19 eV per atom below their measured enthalpies.", "The cohesive energy is relative to free atoms, and not to free molecules.", "An organic compound can lie far above the hull and still keep, since its bonds change only over high barriers.", "The groups are judged by their atoms' distances, and leave out bonds to metals.", "A label such as C1 counts that element's sites, in the structure's order.", "The formation energy is relative to graphite, H₂ molecules, O₂ molecules and N₂ molecules.", "Our list of phases has no other structure of this formula, so none was compared."], "caution": "Some of these results are doubtful; see the notes after them.", "values": {"formation_energy_eV_per_atom": -0.515, "energy_above_hull_meV_per_atom": 146, "cohesive_energy_eV_per_atom": 4.63, "band_gap_eV": 1.61, "gap_is_direct": false, "least_direct_gap_eV": 1.71, "density_g_per_cm3": 1.7, "volume_Å3_per_atom": 7.72, "magnetic_order": "none", "covalent_groups_of_non_metals_per_formula_unit": {"C6H2O4": 1, "NH4": 2}, "dimensions_of_bonding": 0, "is_polar": false, "nearest_neighbours_Å": {"H–N": 1.03, "C–H": 1.08, "C–O": 1.26}, "neighbours": {"C1 and C3": "1 O at 1.26 to 1.27 Å and 2 C at 1.40 to 1.53 Å", "C2": "1 H at 1.08 Å and 2 C at 1.40 Å (C–C–C 122°)", "H1": "1 C at 1.08 Å", "H2 and H3": "1 N at 1.03 Å, facing 1 O at 1.84 to 1.85 Å (N–H···O 170°)", "O1 and O2": "1 C at 1.26 to 1.27 Å", "N": "4 H at 1.03 Å"}, "lowest_mixture_of_other_formulas": [{"formula": "(NH4)2CO3·H2O", "space_group": "Pnma", "share_of_atoms": 0.773, "formation_energy_eV_per_atom": -0.855, "structure_is_from": "OQMD"}, {"formula": "C", "share_of_atoms": 0.227}], "energy_above_that_mixture_meV_per_atom": 146}, "measured": ["Measured at an unlisted temperature: a = 8.251 Å, b = 12.409 Å and c = 7.026 Å (Molčanov et al., CrystEngComm, 2012; COD 7208893). The relaxed volume is 5.6% smaller. In the measured cell, the relaxed fractional coordinates put every atom but H within 0.04 Å of its measured place, and every H within 0.28 Å. A measured place of H is often rough, above all where it was found with X-rays, which hardly see H and put it too near the atom that it is bonded to.", "Measured: volume 8.17 Å³/atom (293 K, diffraction)."], "structure": {"cell": {"a": 8.25, "b": 12.228, "c": 6.731}, "sites": [["C", "8j", 0.0799, 0.1047, 0], ["C", "8j", 0.0892, 0.8985, 0], ["C", "8j", 0.1745, 0.9974, 0], ["H", "8j", 0.1572, 0.8226, 0], ["H", "16k", 0.0707, 0.2958, 0.1608], ["H", "16k", 0.0731, 0.3947, 0.3371], ["O", "8j", 0.1631, 0.1918, 0], ["O", "8j", 0.173, 0.5034, 0], ["N", "8g", 0, 0.3454, 0.25]], "relaxed_in": "r²SCAN+rVV10", "before_relaxation": {"source": "a measured one from the Crystallography Open Database", "space_group": "Ibam", "cell": {"a": 8.251, "b": 12.409, "c": 7.026}, "sites": [["C", "8j", 0.0783, 0.1036, 0], ["C", "8j", 0.0906, 0.9008, 0], ["C", "8j", 0.1743, 0.9982, 0], ["H", "8j", 0.154, 0.828, 0], ["H", "16k", 0.061, 0.306, 0.172], ["H", "16k", 0.062, 0.374, 0.331], ["O", "8j", 0.1607, 0.1902, 0], ["O", "8j", 0.1743, 0.5056, 0], ["N", "8g", 0, 0.3442, 0.25]]}}, "notes_on_the_results": {"notes": ["DFT reaches this structure both by itself and after a learned potential has taken the relaxation's first steps. No distortion of lower symmetry was looked for, except any that an order of spins or orbitals brings, so the crystal may be unstable against one.", "Its volume ends 6% smaller than in the measured structure from which it began. The calculation leaves out thermal and zero-point expansion.", "The strongest bonds, judged by their lengths, form separate C₆H₂O₄ and NH₄ groups, and the shortest contact between those is H–O at 1.84 Å. Between atoms other than H it is O–O at 2.86 Å.", "The relaxed crystal is itself among the listed phases, and the Materials Project or the COD lists a sample in its space group.", "No moments survive from a start with parallel spins.", "The band gap is indirect, from the zone-boundary point k = (0, 1, 0) to the zone-boundary point k = (0.5, 0.5, 0). The least direct gap lies at the zone-boundary point k = (0.5, 0.5, 0). Here k is in the reciprocal axes of the conventional cell.", "In our tests on crystals of molecules, so narrow a gap in r²SCAN+rVV10 was typically 25 to 40% narrower than HSE06's, which may itself be too narrow."]}, "run_times": {"relaxation_and_ground_state": ["The learned potential PET-MAD, first guess at the structure, which DFT may not use (44 atoms): 34 s on 4 vCPUs (AMD EPYC).", "r²SCAN+rVV10 single point, 2 runs (44 atoms, 32 k-points, spin-polarised): 8 to 10 s each on 16 vCPUs (AMD EPYC).", "r²SCAN+rVV10 relaxation, 4 runs (44 atoms): from 8 s (3×3×3 k-mesh, 6 steps) to 14 s (32 k-points, 10 steps) on 16 vCPUs, summing to 43 s.", "r²SCAN+rVV10 single point with band energies, 2 runs (44 atoms, 32 k-points): 7 s (bands at 25 k-points) and 9 s (bands at 45 k-points) on 16 vCPUs.", "Together these used 23 vCPU-minutes."]}}